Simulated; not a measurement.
{"formula": "AuSn4", "space_group": "Ccce", "property": "relaxed structure and ground state", "method": {"name": "vdW-DF2", "program": "VASP 6.6.1", "in_general": "The crystal is relaxed with density functional theory in VASP, a plane-wave PAW code, using vdW-DF2, a nonlocal van der Waals functional, with spin. DFT starts from a learned potential's guess (PET-MAD or PET-OMat) where that lies near the starting structure, and from the starting structure too where the guess goes far. A few collinear magnetic orders are tried wherever a moment survives, and the relaxation keeps the starting symmetry unless such an order lowers it. All this is at 0 K, for perfectly ordered crystals, without zero-point energy, spin–orbit coupling or a Hubbard U. VASP gives the energies, forces and stresses, and our own optimiser moves the atoms and the cell, with the stress corrected for the finite cutoff."}, "structure": {"origin_choice": 2, "cell": {"a": 6.88, "b": 12.791, "c": 6.912}, "sites": [["Au", "4a", 0, 0.25, 0.25], ["Sn", "16i", 0.1662, 0.1188, 0.5829]], "relaxed_in": "vdW-DF2", "starting_structure": "a calculated one from the Materials Project", "before_relaxation": {"space_group": "Ccce", "origin_choice": 2, "cell": {"a": 6.494, "b": 11.966, "c": 6.567}, "sites": [["Au", "4a", 0, 0.25, 0.25], ["Sn", "16i", 0.1645, 0.119, 0.5827]]}}, "values": {"volume_Å3_per_atom": 30.41, "density_g_per_cm3": 7.34, "formation_energy_eV_per_atom": 0.023, "band_gap_eV": 0.0, "magnetic_order": "none"}, "measured": ["Measured at an unlisted temperature, in space group Aea2: a = 6.512 Å, b = 6.516 Å and c = 11.707 Å (Journal of the Less Common Metals, 1984; COD 1510307). The relaxed volume is 22.4% larger. The relaxed crystal is more symmetric than the measured one: its cell's shape differs by strains of up to 2.1%, and its atoms are displaced by up to 0.09 Å."], "notes_on_the_results": {"notes": ["Relaxed AuSn₄: space group Ccce, 10 atoms in the primitive cell, 30.41 Å³ per atom, 7.34 g/cm³", "Neighbours: Au has 8 Sn at 3.07 Å [square antiprism]. Sn has 2 Au at 3.07 Å and 7 Sn at 3.25 to 3.73 Å.", "Formation energy: 0.023 eV per atom, from fcc Au (space group Fm-3m) and grey Sn (space group Fd-3m).", "Magnetism: no moments survive from a start with parallel spins.", "Band gap (vdW-DF2): none, so it is a metal. The density of states at the Fermi level, averaged over about 0.1 eV, is 0.59 per eV per atom."]}, "run_times": {"this_calculation": ["The learned potential PET-MAD, first guess at the structure, which DFT may not use (10 atoms): 12 s on 4 vCPUs (AMD EPYC).", "VASP, vdW-DF2 single point (10 atoms, 3×3×3 k-mesh, spin-polarised, light settings): 77 s on 16 vCPUs (Intel Xeon).", "The learned potential PET-OMat, finite-difference Hessian to precondition DFT's relaxation, 3 runs (10 atoms): 11 to 13 s each on 4 vCPUs (AMD EPYC), summing to 37 s.", "VASP, vdW-DF2 relaxation, 3 runs (10 atoms): from 9.4 min (72 k-points, 8 steps) to 17 min (144 k-points, 6 steps) on 16 vCPUs (AMD EPYC), summing to 36 min.", "VASP, vdW-DF2 single point with band energies (10 atoms, 144 k-points, bands at 84 k-points): 7.3 min on 16 vCPUs (Intel Xeon).", "Together these used 12 vCPU-hours."]}}